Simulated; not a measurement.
{"formula": "Mg4Pt3Au", "space_group": "R-3m", "property": "orbital make-up of the electronic states", "method": {"name": "r²SCAN, with Löwdin's projections of the states", "program": "our DFT code", "known_error": "In our tests on 61 crystals, our DFT code and VASP agreed within 0.05 eV on a centre and 1 point on a share nine times in ten, but another choice of orbitals often changes a share by 10 to 60% of itself, and typically moves a centre by 0.1 eV, or by 0.3 for an early metal's d and 0.7 for a metal's p."}, "notes": ["Our DFT code projects the states on free atoms' orbitals, made orthogonal by Löwdin's method, and our own script averages over energy, so counts and shares are approximate.", "A shell's centre is the mean energy of the middle 80% of its filled states, over all its element's atoms, and its marks are the means around their 10% and 90% points. Its count includes its share of the bonds, so a formally empty shell has one too.", "Energies are from the Fermi level, and states are counted down to −12 eV. A shell may have gaps between its marks, so its centre is a mean and needn't be a level. Weight in a distant band can pull a mark far out, and the centre too.", "Densities of states are of both spins, and are converged to about 5%, except beside narrow peaks and in dips. Those at the Fermi level are averaged over about 0.1 eV, so beside a steep edge they take in its tail.", "These states are calculated without spin–orbit coupling, which would split Au 5d and Pt 5d."], "caution": "Some of these results are doubtful; see the notes after them.", "values": {"filled_shells": {"Pt 5d": {"electrons_per_atom": 9.4, "centre_eV": -3.21, "lower_mark_eV": -4.8, "upper_mark_eV": -1.9}, "Au 5d": {"electrons_per_atom": 9.8, "centre_eV": -5.24, "lower_mark_eV": -6.0, "upper_mark_eV": -3.5}}, "states_at_the_fermi_level_per_eV_per_atom": 0.32, "mean_states_per_eV_per_atom_in_ranges_from_the_fermi_level": {"−1.5 to 0 eV": 0.3, "−0.3 to 0 eV": 0.34, "0 to 0.3 eV": 0.31, "0 to 1.5 eV": 0.27}, "shares_at_the_fermi_level_percent": {"Pt 5d": 31, "Au 5d": 3, "the rest": 67}, "states_at_the_fermi_level_per_eV_per_atom_of_its_element": {"Pt 5d": 0.26, "Au 5d": 0.076}}, "structure": {"cell": {"a": 4.485, "c": 21.99}, "sites": [["Mg", "6c", 0, 0, 0.1232], ["Mg", "6c", 0, 0, 0.3733], ["Pt", "3a", 0, 0, 0], ["Pt", "6c", 0, 0, 0.2501], ["Au", "3b", 0, 0, 0.5]], "relaxed_in": "r²SCAN", "starting_structure": "a calculated one from the Alexandria database"}, "ground_state": {"method": "r²SCAN", "program": "our DFT code", "energy_above_hull_meV_per_atom": 33, "magnetic_order": "none"}, "notes_on_the_results": {"notes": ["Within 1.5 eV of the Fermi level the density of states, per eV and atom and averaged over about 0.1 eV, is highest (0.41) at the lower end of that range. Within 1.5 eV of the Fermi level it is lowest (0.17) at −0.80 eV.", "The rest of the states lies in shells that aren't named, such as most elements' outer s, or in no orbital, as between the atoms. At the Fermi level it is so large that the named shells are a poor description. Most metals' empty p shells aren't projected on, so their neighbours' counts and shares take in part of that weight.", "The remaining notes are on the crystal's structure and ground state.", "Another structure of this formula, one built by analogy with a form of Pt₃AuZn₄, in space group P4/mmm, lies 26 meV per atom below the crystal."]}, "run_times": {"this_property": ["Our DFT code, r²SCAN single point with density of states (8 atoms, 9×9×9 k-mesh, 17×17×17 k-mesh for the density of states): 37 s on 16 vCPUs (Intel Xeon)."]}}